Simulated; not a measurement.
{"formula": "Ca2Mg6Ge3", "space_group": "P-62m", "property": "electric field gradients and quadrupole couplings", "method": {"name": "r²SCAN", "program": "dft", "known_error": "In our tests on 74 crystals, 83 quadrupole couplings of various elements lay typically 10% from the measured ones, and within 25% four times in five, though small ones can be far off."}, "notes": ["The gradients are for atoms at rest. Vzz is the tensor's principal value of largest size. A coupling is the size of eQVzz/h, for the isotope's tabulated quadrupole moment Q (Stone, IAEA, INDC(NDS)-0833, 2021). A site's number counts its element's sites in the structure's order."], "caution": "Some of these results are doubtful; see the notes after them.", "values": {"sites": {"Ca": {"Vzz_1e21_V_per_m2": -0.32, "asymmetry": 0.0, "isotope": "43Ca", "quadrupole_coupling_size_MHz": 0.315, "highest_NQR_line_MHz": 0.067}, "Mg1": {"Vzz_1e21_V_per_m2": 0.98, "asymmetry": 0.46, "Vzz_axis": "at right angles to c", "isotope": "25Mg", "quadrupole_coupling_size_MHz": 4.72, "highest_NQR_line_MHz": 1.36}, "Mg2": {"Vzz_1e21_V_per_m2": -0.84, "asymmetry": 0.94, "Vzz_axis": "at right angles to c", "isotope": "25Mg", "quadrupole_coupling_size_MHz": 4.06, "highest_NQR_line_MHz": 1.08}, "Ge": {"Vzz_1e21_V_per_m2": 4.51, "asymmetry": 0.58, "isotope": "73Ge", "quadrupole_coupling_size_MHz": 21.4, "highest_NQR_line_MHz": 3.46}}}, "structure": {"cell": {"a": 8.196, "c": 4.47}, "sites": [["Ca", "2c", "1/3", "2/3", 0], ["Mg", "3f", 0.208, 0, 0], ["Mg", "3g", 0.703, 0, 0.5], ["Ge", "3g", 0.3773, 0, 0.5]], "relaxed_in": "r²SCAN", "starting_structure": "a calculated one from the Open Quantum Materials Database"}, "ground_state": {"method": "r²SCAN", "program": "dft", "energy_above_hull_meV_per_atom": 119, "magnetic_order": "none"}, "notes_on_the_results": {"notes": ["At Ca and Ge, a coarser mesh of k-points may change the gradient by up to a quarter, or by 0.04 × 10²¹ V/m² where it is small.", "Where the asymmetry is near 1, Vzz's sign and axis say little."]}, "run_times": {"this_property": ["r²SCAN single point with electric field gradients (11 atoms, 896 k-points): 18 s on 16 vCPUs (Intel Xeon).", "r²SCAN single point with electric field gradients (11 atoms, 396 k-points): 39 s on 4 vCPUs (Intel Xeon).", "Together these used 7.4 vCPU-minutes."]}}